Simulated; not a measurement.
{"formula": "Ti3TaCo4", "space_group": "R-3m", "property": "optical response and colour of a metal", "method": {"name": "r²SCAN", "program": "dft", "known_error": "In our tests on 21 metals, its reflectance near 633 nm missed the measured one by 4 percentage points in the median, but by 19 to 28 in copper, TiN and AuAl₂, and in an earlier test by 38 in VN."}, "notes": ["The spectrum is that of independent particles, without local fields or spin–orbit coupling. The free electrons' damping isn't calculated, but taken as 0.1 eV. The transitions between bands are smeared by 0.1 eV, and their lifetimes, which would smooth peaks and dips, are left out.", "A reflectance is a flat surface's at normal incidence, and the colour is that of its mirror reflection in daylight. They and ε are means over polarisations. The film is free-standing and has that mean ε, and the sunlight is AM1.5G. The sphere is far smaller than the wavelength, and a value for a range is a mean over photon energy.", "These are the figures of the magnetic order that is given, and can change much with that order. The plasma energy and colour can be far off if the moments are false.", "The lowest plasmon is taken as the first energy at which ε₁ rises through zero with an ε₂ under 2, or under 5 if that zero is sharp. The strongest peak of energy loss can lie far higher. Over 8 eV ε₁ often grazes zero, so the plasmon can be many eV wide, and another zero could have counted. Its energy hasn't been tested against measurement.", "The remaining notes are on the crystal's structure and ground state.", "r²SCAN puts the magnetic metals Cr, Fe and Co too low in energy beside many of their compounds, so one that has been made can seem unstable, most of all where that element is among its competing phases.", "r²SCAN can give a metal moments that are too large, or that the real one lacks, and can choose the wrong order."], "structure": {"cell": {"a": 4.255, "c": 20.848}, "sites": [["Ti", "3a", 0, 0, 0], ["Ti", "6c", 0, 0, 0.251], ["Ta", "3b", 0, 0, 0.5], ["Co", "6c", 0, 0, 0.1244], ["Co", "6c", 0, 0, 0.3744]], "relaxed_in": "r²SCAN", "starting_structure": "a calculated one from the Alexandria database"}, "values": {"unscreened_plasma_energy_of_free_electrons_eV": 3.91, "polarisation_of_plasmon_and_onset": "none, as they are those of the mean ε", "lowest_plasmon_eV": 16.38, "interband_onset_eV": null, "reflectance_percent": {"450 nm": 51, "550 nm": 48, "633 nm": 47, "650 nm": 47}, "permittivity_at_633_nm": {"ε1": 12, "ε2": 18}, "interband_ε2": {"0.5 eV": 52, "0.75 eV": 30, "1 eV": 14, "1.25 eV": 12, "1.5 eV": 14, "2 eV": 18, "3 eV": 27, "5 eV": 11}, "colour_CIELAB": {"L*": 75, "a*": 1, "b*": -3, "C*": 4}, "sunlight_absorbed_by_an_opaque_piece_percent": 48, "daylight_through_a_10_nm_film_percent": 22, "width_of_hyperbolic_range_eV": 0.0, "absorption_of_a_small_sphere_in_water_um2_per_um3": {"400 to 700 nm": 8.1, "700 to 1350 nm": 6.5}, "mean_interband_ε2_from_800_to_2500_nm": 21}, "ground_state": {"method": "r²SCAN", "program": "dft", "energy_above_hull_meV_per_atom": 13, "magnetic_order": "ferromagnetic"}, "notes_on_the_results": {"notes": ["The mean ε₁ first rises through zero at 1.15 eV, but with an ε₂ of 13 that is too damped to count as a plasmon. The lowest zero that is sharp, or has little loss, is the plasmon at 16.38 eV.", "Up to 8 eV, the mean ε₂ of the transitions between bands has a local peak of 27 at 3.1 eV. It is already over 1 at 0.3 eV, the lowest energy that is looked at, so no onset is given. A clear window, in which it stays under 1 just above the plasmon, is looked for only where the plasmon lies under 5 eV.", "Between 0.5 and 5 eV, a small sphere of it in water absorbs with its most prominent peak at 1.15 eV, where its cross-section for each volume is 8.7 μm² per μm³ and ε is −0.91 + 13i for the polarisation that absorbs most. By 5 eV that cross-section has risen further, to 49. The sphere's plasmon needs ε₁ near −3.5 and a small ε₂."]}, "run_times": {"this_property": ["r²SCAN single point with independent-particle optics (8 atoms, 864 k-points, 137 bands, k·p interpolation between the k-points, spin-polarised): 3.7 min on 4 vCPUs (AMD EPYC)."]}}